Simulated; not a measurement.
{"formula": "Ca2AuP", "space_group": "Amm2", "property": "plasma frequency and Fermi velocity", "method": {"name": "r²SCAN", "program": "The DFT code and BoltzTraP2 26.3.1", "known_error": "In our tests on 28 metals, its plasma frequencies missed the measured ones by 13% in the median and were mostly too high, most of all in the magnets Fe and FeSn, at 1.7 and 2.6 times the measured."}, "notes": ["BoltzTraP2 interpolated the bands from 6786 irreducible k-points. The sums over the Fermi surface are at 300 K, without spin–orbit coupling. The plasma frequency is Drude's, unscreened. All electrons are taken to have one mean free path λ, which isn't calculated. Correlations that make electrons heavier are left out."], "caution": "Some of these results are doubtful; see the notes after them.", "structure": {"cell": {"a": 4.292, "b": 4.029, "c": 10.907}, "sites": [["Ca", "2a", 0, 0, 0], ["Ca", "2b", 0.5, 0, 0.278], ["Au", "2a", 0, 0, 0.7185], ["P", "2b", 0.5, 0, 0.5548]], "relaxed_in": "r²SCAN", "starting_structure": "a calculated one from the Alexandria database"}, "values": {"plasma_frequency_eV": 0.67, "rms_fermi_velocity_1e5_m_per_s": 1.9, "resistivity_times_mean_free_path_1e-16_ohm_m2": 237, "lowest_plasma_frequency_eV": 0.42, "highest_plasma_frequency_eV": 0.77, "resistivity_times_mean_free_path_along_best_axis_1e-16_ohm_m2": 193, "resistivity_times_mean_free_path_along_worst_axis_1e-16_ohm_m2": 416}, "ground_state": {"method": "r²SCAN", "program": "dft", "energy_above_hull_meV_per_atom": 69, "magnetic_order": "none"}, "notes_on_the_results": {"notes": ["The plasma frequency is 0.77 eV along b, 0.76 along c and 0.42 along a, with a root mean square of 0.67. On their own k-mesh, these sums have 0.11 states per eV and atom at the Fermi level.", "The resistivity times λ is 193 × 10⁻¹⁶ Ω m² along b, 198 along c and 416 along a, with a harmonic mean of 237.", "In this method it has few carriers, whose number rests on a slight overlap of the bands, so these figures are only rough.", "The remaining notes are on the crystal's structure and ground state.", "Another structure of this formula, one from Alexandria in space group P2_1/m, lies 47 meV per atom below the crystal.", "The ground state's bands, in r²SCAN, touch or overlap only slightly, and that functional can close a real gap."]}, "run_times": {"this_property": ["r²SCAN single point with band energies, 6 runs (4 atoms, 480 k-points): from 15 s to 41 s (both of those: bands at 320 k-points) on 4 vCPUs (Intel Xeon), summing to 2.7 min.", "r²SCAN single point with band energies, 5 runs (4 atoms, 480 k-points): from 10 s (bands at 968 k-points) to 36 s (bands at 2,262 k-points) on 16 vCPUs (Intel Xeon), summing to 2.1 min.", "BoltzTraP2, band interpolation and Boltzmann transport, 4 runs (4 atoms, 4 bands): from 3 s (150 irreducible k-points) to 32 s (2,412 irreducible k-points) on 4 vCPUs (AMD EPYC), summing to 45 s.", "BoltzTraP2, band interpolation and Boltzmann transport (4 atoms, 4 bands, 6,786 irreducible k-points): 2.7 min on 32 vCPUs (AMD EPYC).", "Together these used 2.2 vCPU-hours."]}}